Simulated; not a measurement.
{"formula": "BaInGaF6", "space_group": "P3m1", "property": "point defect", "of": {"defect": "O on F's site", "site": ["F", "3d", 0.8302, 0.1698, 0.4653]}, "method": {"name": "r²SCAN supercell at one k-point, searched from several starting structures in PBEsol, relaxed in VASP, given its energies by single points in our DFT code, corrected for its size, and set against HSE06's band edges", "program": "VASP 6.6.1 for the supercells' structures, with our DFT code for their energies, our DFT code for the band edges and the permittivity, and pydefect 0.10.1 for the correction", "known_error": "Twenty-four acceptors' levels were 0.26 eV from measured ones on average, and mostly too deep; formation energies were 0.5 eV off for Schottky and Frenkel pairs, nearly all in halides, and a like calculation of neutral oxygen vacancies was 0.8 eV off. All those tests but the oxygen vacancies' had VASP's energies for the supercells, and not our DFT code's. The cells weren't relaxed again in our DFT code, which would usually change the energies only slightly. A capture's relaxation and emission peak are more sensitive to that."}, "notes": ["Charges from +1 to −1 were calculated, in a supercell of 54 atoms whose images lie 9.9 Å apart. There, at one mean-value k-point, away from Γ, VASP relaxed eleven defect structures with PBEsol, and then, with r²SCAN, the best at each charge that the defect held. A relaxation stops, often at its first step in the second functional, once it is predicted to gain under 4 meV more in the first or 8 meV in the second, and that gain is counted. One that runs out of steps may have up to 50 meV left. The size correction (after Kumagai and Oba) uses a static permittivity of 19 to 29 by axis. Of two sites it is on the one that is lowest at a charge of −1, by 0.08 eV in PBEsol. Its other charges were started only there, and on another site its levels may differ.", "The remaining notes are on the crystal's structure and ground state.", "The gap of a halide in r²SCAN is typically 25 to 35% too narrow, by our tests."], "caution": "Some of these results are doubtful; see the notes after them.", "values": {"host_band_gap_eV": 4.81, "stable_charges": [1, -1], "transition_levels": [{"charges": "+1/-1", "above_valence_band_eV": 1.6, "below_conduction_band_eV": 3.21}], "formation_energy_with_fermi_level_at_valence_band_top_eV": {"+1": null, "0": 1.62, "-1": 3.07}, "formation_energy_with_fermi_level_in_mid_gap_eV": 0.66, "growth_for_these_energies": {"favours_the_defect": "most", "chemical_potentials_from_elements_at_0_K_eV": {"O": -3.16, "F": -3.75}, "in_equilibrium_with": ["the phases into which the crystal would decompose, in its place", "solid InF₂ from Alexandria", "solid InOF from the Materials Project"]}, "capture_of_a_carrier": {"charge_before": 0, "captures": "electron", "zero_phonon_line_eV": 3.36, "relaxation_energy_eV": 1.77, "mean_phonon_energy_meV": 38, "huang_rhys_factor": 46.8, "classical_barrier_to_nonradiative_capture_eV": 0.36, "emission_peak_if_radiative_eV": 1.59, "emission_width_at_300_K_eV": 0.77}}, "structure": {"cell": {"a": 5.736, "c": 4.709}, "sites": [["Ba", "1a", 0, 0, 0], ["In", "1b", "1/3", "2/3", 0.4682], ["Ga", "1c", "2/3", "1/3", 0.6732], ["F", "3d", 0.5093, 0.4907, 0.9032], ["F", "3d", 0.8302, 0.1698, 0.4653]], "relaxed_in": "r²SCAN", "starting_structure": "a calculated one from the Alexandria database"}, "ground_state": {"method": "r²SCAN", "program": "our DFT code", "energy_above_hull_meV_per_atom": 43, "magnetic_order": "none"}, "notes_on_the_results": {"notes": ["Aligned by the mean electrostatic potential, HSE06's valence-band top lies 0.38 eV below r²SCAN's, and its conduction-band bottom 0.28 eV above r²SCAN's, whose gap is 4.15 eV with the supercell's settings. Unless it is said below, a deep level stays put while those edges move, so its depth changes by that edge's shift.", "The formation energies and levels are from single points in our DFT code with r²SCAN, at the same k-point, on the structures that VASP relaxed: the perfect cell's and the defect's at charges of +1, 0 and −1. The elements' energies are our DFT code's too, as the chemical potentials are. The structures, the spins, the orbitals that decide which states count and the relaxation that follows a capture are VASP's. So are r²SCAN's own gap and band edges above, and the energy by which the perfect crystal traps a carrier, which therefore compares only roughly with the energies here.", "The level (+1/−1) takes more than one electron at once (negative U), and there the charge 0 lies 0.15 eV higher.", "At a charge of −1, it has 1 Ga at 1.85 Å and 1 Ba at 2.79 Å, where F had 1 Ga at 1.90 Å and 1 Ba at 2.76 Å. At a charge of +1, it has 1 Ga at 1.87 Å, 1 In at 2.03 Å and 1 Ba at 2.76 Å, where F had 1 Ga at 1.90 Å and 1 Ba at 2.76 Å, and lies 0.7 Å off the site, and 2 F atoms have moved 0.9 to 1.0 Å towards the defect's site.", "These energies put the crystal 43 meV per atom above its competing phases of other formulas, so it is taken as level with them, which narrows the chemical potentials' range or fixes them.", "At a charge of 0 the defect can capture an electron from the conduction-band bottom, which frees 3.36 eV. The atoms then move, by 7.0 amu^½ Å in mass-weighted distance, and give 1.77 eV to phonons, so the emission peaks at 1.59 eV. Of that relaxation, 0.60 eV is the correction for the cell's size, mostly for the ions' polarisation beyond it. The motion and its forces are only those within the cell. By the forces that set off that motion, the phonons' mean energy is 38 meV, and so the Huang–Rhys factor is 47. That makes the band 0.61 eV wide at half its height in the cold, and 0.77 eV at 300 K. The two states' parabolas cross 0.36 eV up, which is the classical barrier to capture without light. Any error in HSE06's gap passes into these energies. This capture is at the level (0/−1), 1.45 eV above the valence-band top and 3.36 eV below the conduction-band bottom. That isn't among the levels above, since the state at a charge of 0 misses being stable by 0.15 eV where it comes nearest. In that state, with one unpaired electron and 56% of the atoms' spin on one In, it has 1 Ga at 1.86 Å, 1 In at 2.12 Å and 1 Ba at 2.78 Å, where F had 1 Ga at 1.90 Å and 1 Ba at 2.76 Å, and lies 0.4 Å off the site. Stiff modes rule the phonons' mean energy, so the Huang–Rhys factor is a lower bound. The electron is taken from its band's edge, though by this method it first traps itself in this crystal, by 1.30 eV, which would lower the zero-phonon line by as much. In our tests in GaN, this method's emission peaks were 0.15 to 0.9 eV too low.", "At a charge of +1 at least one starting structure didn't settle, or rearranged the whole cell, and is left out.", "F₂ and O₂ are taken as no richer than at 1000 K and 1 bar, and all else is at 0 K. With the Fermi level near enough to the valence-band top, or less than 1.74 eV below the conduction-band bottom, its energy is below zero, so it would form until it had pushed the Fermi level back.", "Only the nearest neighbours are listed, so longer bonds may be left out. HSE06 often makes so wide a gap too narrow, by a few tenths of an eV or, in the widest, by over 2 eV, so levels may lie further from one edge or both than is given, and one just inside the true gap may be missed. The edges' error also passes into the formation energies of charged states, and of those with a shallow or localised carrier.", "With two or more holes, this defect may have a lower structure than the search found, since the atoms around it can then bond or move in more ways than were tried. So the values that this is likeliest to change aren't given, and the others are for the structures that were found."]}, "run_times": {"this_property": ["Our DFT code, r²SCAN single point (9 atoms, 80 k-points): 8 s on 4 vCPUs (Intel Xeon).", "Our DFT code, HSE06 single point (9 atoms, 48 k-points): 15 s on 16 vCPUs (Intel Xeon).", "Our DFT code, r²SCAN single point with band energies (9 atoms, 150 k-points, bands at 4 k-points): 9 s on 4 vCPUs (Intel Xeon).", "Our DFT code, r²SCAN DFPT Γ-point phonons, permittivity and Born charges with their ground state (9 atoms, 80 k-points, further k-points of its own for the field's response): 34 s on 16 vCPUs (Intel Xeon).", "pydefect, finite-size charge corrections, 12 runs: 2 to 3 s each on 4 vCPUs, summing to 26 s.", "Our DFT code, r²SCAN single point, 4 runs (54 atoms, 1 k-point): from 11 s (charged cell) to 23 s (spin-polarised) on 4 vCPUs (Intel Xeon), summing to 60 s.", "Its runs, timed or not, include those on the perfect crystal, and any on an element, but not those behind its hull of competing phases."]}}